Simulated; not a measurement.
{"formula": "Ti6Ni7Al16", "space_group": "Fm-3m", "property": "electron–phonon coupling and superconductivity", "method": {"name": "Harmonic phonons and their coupling to the electrons by linear response in r²SCAN, without spin–orbit coupling, and then the isotropic Eliashberg equations, with an assumed μ* of 0.13, the conventional value (arXiv:cond-mat/9604124), which we take at the phonons' root mean square energy", "program": "dft", "known_error": "In our tests on 39 superconductors it gave 0.3 to 5.5 times the measured transition temperature, and typically 1.3 times, on 20 its λ was typically 1.5 times the value inferred from experiment, and a few metals that hardly superconduct, or don't, got transitions of up to 12 K."}, "notes": ["The mesh of phonons stands for a supercell 12 Å wide. The electrons' smearing of 0.4 eV, with which the phonons were calculated, can hide a weak charge-density wave. For the sums over the Fermi surface, the phonons and their coupling were interpolated onto a much denser mesh.", "A transition temperature of zero means that none was found down to 0.1 K."], "caution": "Some of these results are doubtful; see the notes after them.", "structure": {"cell": {"a": 11.734}, "sites": [["Ti", "24e", 0.3173, 0, 0], ["Ni", "4a", 0, 0, 0], ["Ni", "24d", 0, 0.25, 0.25], ["Al", "32f", 0.119, 0.119, 0.119], ["Al", "32f", 0.3372, 0.3372, 0.3372]], "relaxed_in": "r²SCAN", "starting_structure": "a calculated one from the Materials Project"}, "values": {"electron_phonon_coupling_lambda": 0.3, "lambda_by_the_element_that_moves": {"Ti": 0.13, "Ni": 0.07, "Al": 0.09}, "three_lowest_branches_share_of_lambda_percent": 31, "most_strongly_coupled_share_of_the_zone_that_gives_half_of_lambda_percent": 45, "superconducting_temperature_K": 0.0, "superconducting_temperature_at_other_mu_star_K": {"0.10": 0, "0.16": 0}, "superconducting_temperature_anisotropic_K": 0.0, "sommerfeld_coefficient_with_phonon_enhancement_mJ_per_K2_per_mol_of_formula_units": 26, "states_of_both_spins_at_fermi_level_per_eV_per_atom": 0.29, "plasma_energy_eV": 2.4, "root_mean_square_fermi_speed_1e6_m_per_s": 0.33, "coupling_weighted_logarithmic_mean_phonon_energy_meV": 17, "coupling_weighted_root_mean_square_phonon_energy_meV": 24, "lambda_times_mean_square_phonon_energy_meV2": 170, "phonon_energy_below_which_half_of_lambda_lies_meV": 19, "highest_phonon_energy_meV": 54}, "ground_state": {"method": "r²SCAN", "program": "dft", "energy_above_hull_meV_per_atom": 0, "magnetic_order": "none"}, "notes_on_the_results": {"notes": ["The density of states is averaged over much less than 0.1 eV, and a mean over that range differs from it.", "With an eighth of the points on the mesh for the Fermi surface, λ comes out 5% lower. The density of states on the mesh for the Fermi surface is 5% below the converged one, so λ is probably about as much too low. The figure that is given for the states at the Fermi level is the converged one, and not the mesh's. There were 2 runs, in which the phonons' mesh, the k-points and the Fermi surface's mesh stood for supercells of the following widths. At 12, 35 and 94 Å, the Fermi surface wasn't well resolved, and λ was 0.28. The run at 12, 35 and 141 Å gave this result. The phonons' own mesh wasn't refined. At q = (0.5, 0.5, 0.5) in the reciprocal axes of the cell that is given, where a distortion would double the primitive cell, the phonons are merely interpolated, so an instability there could be missed."]}, "run_times": {"this_property": ["r²SCAN single point (29 atoms, 3×3×3 k-mesh): 7 s on 4 vCPUs (AMD EPYC).", "r²SCAN single point (29 atoms, 6×6×6 k-mesh): 10 s on 16 vCPUs (AMD EPYC).", "r²SCAN relaxation (29 atoms, 5×5×5 k-mesh, 2 steps): 7 s on 16 vCPUs (AMD EPYC).", "r²SCAN DFPT electron–phonon coupling with its ground state, Boltzmann resistivity and Eliashberg equations, 2 runs (29 atoms, 108 k-points, 4-point q-mesh): 2.2 h (2,048-point fine k- and q-mesh) and 4.6 h (6,912-point fine k- and q-mesh) on 60 vCPUs.", "Together these used 409 vCPU-hours."]}}